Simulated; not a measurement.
{"title": "Further dissociation, on bare Cu(111): first SiH₄ dissociates at its bond to H; and in this step the fragment gives H to the face", "sort": "further dissociation", "process": "Steps of this sort occur in chemical vapour and atomic layer deposition. These molecules and this surface are one of many combinations that were calculated for comparison, and need not be a working process.", "equation": "SiH₃* → SiH₂* + H*", "notation": "A star marks what is bound to the surface.", "surface": "bare Cu(111), carrying the product of SiH₄ → SiH₃* + H*. Its Si atom is bonded to three Cu of the face's own", "molecules": ["SiH₄, silane"], "series": [{"series": "on several surfaces: first SiH₄ dissociates at its bond to H; and in this step the fragment gives H to the face", "what_changes": "the surface", "here": "bare Cu(111)"}, {"series": "on bare Cu(111): SiH₄ loses one H after another, the first as it arrives from the gas", "what_changes": "the number of ligands already lost", "here": 1}], "method": {"slab": "The slab was cut from the bulk crystal, with 4 atomic layers. The lowest 2 are held at the bulk's places. The cell has r²SCAN+rVV10's own lattice constants. For this record DFT relaxed all but the 32 held atoms of the slab's 69 (Cu₆₄SiH₄), in a periodic cell of 10.07 by 10.07 Å at 120° (0.88 nm²) that is 22.5 Å high.", "dft": "Plane-wave PAW DFT in our DFT code, with a cutoff of 510 eV (around which the plane waves fade out), a 4×4 mesh of k-points shifted from Γ by 0.5 and 0.5 of a step, Gaussian smearing of 0.2 eV and a dipole correction. Structures were converged on r²SCAN+rVV10's own forces, to 0.03 eV/Å unless a doubt says otherwise, by our optimiser, in which a learned potential only chooses the next point. Each energy is then a single point with a search for lower electronic states, magnetic ones included. The values in rev-vdW-DF2 and RPBE are such single points on r²SCAN+rVV10's structures, and not those methods' own minima or saddles. RPBE has no dispersion term, so can put a state that dispersion binds, as it does a large adsorbed molecule, far too high.", "search": "Paths were searched with the potential PET-MAD (PET-MAD-S 1.6, learned from r²SCAN without spin), with D3(BJ) added. From 9 choices of reacting atoms it relaxed 204 poses with the bonds half made, tried to climb from 20 of them to saddles, and drove the bonds from 20 other starts, and found 22 paths, repeats included. The choices were of these sorts: towards a CuH bonded to nine Cu and one Si; towards a Cu atom bonded to nine Cu; towards a Cu atom bonded to nine Cu and one Si. A second learned potential made 142 further searches for saddles. 8 of the lowest paths were then tried in DFT. The record gives one that runs downhill from the gas if there is one, and otherwise the lowest, preferring those without side reactions. Each saddle has a negative curvature in DFT, and was followed down on both sides. A lower path, or another reaction altogether, may exist.", "zero_point_terms": "They are harmonic, from the vibrations of 8 atoms at and around the reacting bonds, with all the others held. Each is for r²SCAN+rVV10's own states, and needn't suit a method whose value is between others.", "warnings": "The optimiser's points go through the program's interface for dynamics, which can warn of a trajectory's energy whenever the search jumps to an unrelated structure. A real change of electronic state at a given structure shows against its single point, and is then listed as a doubt."}, "known_errors": ["This sort of step hasn't been checked against measurements. Where 17 of our saddles' energies from the gas were set against experiments, mostly for small molecules on silicon and metals, r²SCAN+rVV10 was off by 0.38 eV on average (70% of their mean size), and too low in 16. On the same structures the error was 0.30 eV (55%) in rev-vdW-DF2, 0.28 eV (51%) in RPBE.", "In 97 random steps of this kind, searched with one potential, a second search with twice the tries found a path more than 0.1 eV lower, or one with no barrier, in 16, where barriers averaged 0.9 eV. Three slower ones hadn't ended, and neither search can find a mechanism that wasn't among its routes.", "On our structures, mostly of non-metals, VASP's single points repeated 133 of r²SCAN+rVV10's barriers to 0.008 eV on average (1% of their mean size), and 159 reaction energies to 0.012 eV (1%). A finer k-mesh moved such values by under 0.01 eV on average (under 1%), and by 0.17 eV at most.", "Energies are electronic ones, extrapolated to no smearing, with no zero-point, thermal or entropy terms and no spin–orbit coupling. They hold for this slab and coverage, and the slab's size wasn't varied for this case."], "reacting_bonds": {"site_and_mechanism": "towards a Cu atom bonded to nine Cu", "bonds_to_break": ["Si65–H68"], "pairs_that_the_search_drew_together": ["H68–Cu58"]}, "outcome": "One saddle was found on the path.", "values": [{"quantity": "barrier", "definition": "The energy of the saddle less that of the surface before the step.", "eV": {"r²SCAN+rVV10": 0.28, "rev-vdW-DF2": 0.38, "RPBE": 0.5}, "agreement": "The slab's 2 methods with dispersion span 0.10 eV, or 36% of r²SCAN+rVV10's value.", "zero_point_term_to_add_eV": {"r²SCAN+rVV10": -0.08}}, {"quantity": "reverse barrier", "definition": "The energy of the saddle less that of the path's end.", "eV": {"r²SCAN+rVV10": 0.15, "rev-vdW-DF2": 0.13, "RPBE": 0.14}, "agreement": "The slab's 2 methods with dispersion span 0.02 eV, or 13% of r²SCAN+rVV10's value.", "zero_point_term_to_add_eV": {"r²SCAN+rVV10": -0.04}}, {"quantity": "reaction energy", "definition": "The energy of the path's end less that of the surface before the step. It's negative where the step releases energy. The product is the minimum in which this path ends, and may not be the lowest.", "eV": {"r²SCAN+rVV10": 0.13, "rev-vdW-DF2": 0.25, "RPBE": 0.36}, "agreement": "The slab's 2 methods with dispersion agree on the sign, and span 0.12 eV, or 92% of r²SCAN+rVV10's value. RPBE, without dispersion, has the same sign as r²SCAN+rVV10.", "zero_point_term_to_add_eV": {"r²SCAN+rVV10": -0.04}}, {"quantity": "reaction energy to the lowest product found", "definition": "The same equation's energy, to the lowest product of a separate search over sites and conformers, which a learned potential proposed and DFT relaxed. No path to that product was calculated. This case's series take this value. Its route or site, before it relaxed: towards a Cu atom bonded to nine Cu and one Si. In it Si65 is bonded to H68, H66, Cu53, Cu54 and Cu58; H69 is bonded to Cu61, Cu57 and Cu62.", "eV": {"r²SCAN+rVV10": -0.01, "rev-vdW-DF2": 0.12, "RPBE": 0.22}, "agreement": "The slab's 2 methods with dispersion lie on both sides of zero, and span 0.13 eV."}], "rate_constants": {"about": "log₁₀ of rates in s⁻¹ over one saddle at one site, by harmonic transition-state theory. Each takes its method's energies, and r²SCAN+rVV10's quantum vibrations of the atoms that the zero-point terms cover, with those under 50 cm⁻¹ raised to that. The spread is that of the methods with dispersion. It isn't the whole error, since tunnelling, other paths, anharmonic motion and the other atoms' entropy are left out. None is given where a barrier is too low for the theory, or from a molecule that the method binds by under 3kT. They haven't been checked against measurements, and aren't rates of growth or etching.", "tables": [{"of": "From the surface before the step over the saddle.", "rates": [{"celsius": 100, "log10_per_second": {"r²SCAN+rVV10": 9.5, "rev-vdW-DF2": 8.2, "RPBE": 6.7}, "spread_in_decades": 1.3}, {"celsius": 200, "log10_per_second": {"r²SCAN+rVV10": 10.2, "rev-vdW-DF2": 9.1, "RPBE": 7.9}, "spread_in_decades": 1.1}, {"celsius": 300, "log10_per_second": {"r²SCAN+rVV10": 10.6, "rev-vdW-DF2": 9.7, "RPBE": 8.7}, "spread_in_decades": 0.9}, {"celsius": 400, "log10_per_second": {"r²SCAN+rVV10": 10.9, "rev-vdW-DF2": 10.1, "RPBE": 9.3}, "spread_in_decades": 0.8}]}, {"of": "Backwards from the path's end over the saddle.", "rates": [{"celsius": 100, "log10_per_second": {"r²SCAN+rVV10": 11.0, "rev-vdW-DF2": 11.3, "RPBE": 11.2}, "spread_in_decades": 0.3}, {"celsius": 200, "log10_per_second": {"r²SCAN+rVV10": 11.4, "rev-vdW-DF2": 11.6, "RPBE": 11.6}, "spread_in_decades": 0.2}, {"celsius": 300, "log10_per_second": {"r²SCAN+rVV10": 11.6, "rev-vdW-DF2": 11.8, "RPBE": 11.8}, "spread_in_decades": 0.2}, {"celsius": 400, "log10_per_second": {"r²SCAN+rVV10": 11.8, "rev-vdW-DF2": 12.0, "RPBE": 11.9}, "spread_in_decades": 0.2}]}]}, "states": {"about": "All of these are r²SCAN+rVV10's, unless a key names another method. An atom's number is its place in the cell, and a bonded neighbour is any atom within about 1.3 times the sum of the covalent radii, which at a saddle can be a mere contact. Energies count from the surface before the step, with any arriving gas far away. An imaginary wavenumber is from DFT's curvature along a direction that the optimiser's model gave, so its size is a lower limit. Stiff vibrations are the harmonic ones above 1300 cm⁻¹, of the atoms around the reacting bonds alone. A d band's centre is taken from 10 eV below the Fermi level to 5 eV above. The dipole is the whole cell's, and is positive where its positive end is on top.", "in_order": [{"state": "the surface before the step", "is": "a minimum", "energy_eV": 0.0, "lengths_Å": {"Si65–H68": 1.49, "H68–Cu58": 3.59}, "stiff_vibrations_per_cm": [1710, 2155, 2169], "bonded_neighbours_Å": {"Cu58": "9 Cu at 2.47 to 2.55", "Si65": "H68 1.49, H69 1.49, H66 1.57, Cu57 2.38, Cu62 2.40, Cu61 2.49", "H68": "Si65 1.49"}, "bader_charges_e": {"Cu58": -0.02, "Si65": 1.92, "H68": -0.65}, "work_function_eV": 4.76, "d_band_centres_from_the_fermi_level_eV": {"Cu58": -2.64}, "dipole_e_Å": 0.09}, {"state": "the path's start", "is": "a minimum", "energy_eV": 0.0, "lengths_Å": {"Si65–H68": 1.58, "H68–Cu58": 1.77}, "other_bonds_since_the_reactants": "Cu58–Si65 formed, and Cu61–Si65 parted"}, {"state": "the saddle", "is": "a saddle", "energy_eV": 0.28, "lengths_Å": {"Si65–H68": 2.1, "H68–Cu58": 1.61}, "imaginary_wavenumber_per_cm": 612, "stiff_vibrations_per_cm": [1405, 1592, 2187], "bonded_neighbours_Å": {"Cu58": "H68 1.61, Si65 2.27, 9 Cu at 2.45 to 2.73", "Si65": "H69 1.49, H66 1.60, Cu57 2.27, Cu58 2.27, Cu62 2.33", "H68": "Cu58 1.61"}, "bader_charges_e": {"Cu58": -0.05, "Si65": 1.48, "H68": -0.28}, "work_function_eV": 4.59, "dipole_e_Å": 0.18, "other_bonds_since_the_reactants": "Cu58–Si65 formed, and Cu61–Si65 parted"}, {"state": "the path's end", "is": "a minimum", "energy_eV": 0.13, "lengths_Å": {"Si65–H68": 3.08, "H68–Cu58": 1.7}, "stiff_vibrations_per_cm": [1571, 2192], "bonded_neighbours_Å": {"Cu58": "H68 1.70, Si65 2.45, 9 Cu at 2.52 to 2.63", "Si65": "H69 1.49, H66 1.61, Cu57 2.19, Cu62 2.29, Cu58 2.45", "H68": "Cu58 1.70, Cu59 1.70, Cu63 1.76"}, "bader_charges_e": {"Cu58": 0.07, "Si65": 1.34, "H68": -0.3}, "work_function_eV": 4.68, "dipole_e_Å": 0.13, "other_bonds_since_the_reactants": "Cu58–Si65, Cu59–H68 and Cu63–H68 formed"}]}, "structures": {"about": "Positions in Å of the reacting groups and the atoms that hold them, with the vacuum along +z. The slab is periodic in its plane, so two bonded atoms may be printed a cell apart. The minima and saddles are r²SCAN+rVV10's.", "the path's start": "Cu57 5.02 5.78 12.13; Cu58 3.70 8.02 12.21; Cu59 2.49 10.20 12.17; Cu62 6.36 8.02 12.22; Cu63 5.04 10.21 12.09; Si65 5.01 7.11 13.97; H66 6.22 8.13 13.99; H68 3.82 8.14 13.98; H69 5.00 6.56 15.35", "the saddle": "Cu57 5.01 5.79 12.18; Cu58 3.68 8.01 12.13; Cu59 2.50 10.19 12.24; Cu62 6.41 8.01 12.19; Cu63 5.03 10.17 12.16; Si65 4.95 7.31 13.87; H66 6.29 8.19 13.89; H68 3.91 9.05 13.34; H69 4.64 7.32 15.32", "the path's end": "Cu57 4.98 5.73 12.06; Cu58 3.78 7.96 12.30; Cu59 2.51 10.19 12.26; Cu62 6.40 8.08 12.17; Cu63 5.02 10.20 12.16; Si65 5.37 6.92 13.85; H66 6.46 8.10 13.86; H68 3.76 9.44 13.13; H69 5.24 6.74 15.32"}, "run_times": ["search for the lowest product with the learned potential PET-MAD and D3(BJ), 2 runs (69 atoms): 255 to 326 s each on 16 vCPUs (AMD EPYC).", "first guesses at the step's saddles with the learned potential PET-MAD and D3(BJ), 2 runs (69 atoms): 208 to 277 s each on 16 vCPUs (AMD EPYC, Intel Xeon).", "relaxations with a learned potential, and not DFT, 2 runs (69 atoms): 7 to 63 s each on one shared H100.", "checks of the proposed structures with the learned potential PET-MAD and D3(BJ), 3 runs (69 atoms): 17 to 194 s each on 8 vCPUs (AMD EPYC).", "r²SCAN+rVV10 relaxation in our DFT code, with the learned potential PET-MAD choosing the steps, 10 runs (64 to 69 atoms): 60 to 388 s each on 16 vCPUs (AMD EPYC, Intel Xeon).", "r²SCAN+rVV10 single point in our DFT code, with a search for lower electronic states, 13 runs (64 to 69 atoms): 388 to 1,530 s each on 16 vCPUs (AMD EPYC, Intel Xeon).", "r²SCAN+rVV10 relaxation of a molecule in our DFT code, with the learned potential PET-MAD choosing the steps (5 atoms): 16 s on 8 vCPUs (AMD EPYC).", "r²SCAN+rVV10 single point of a molecule in our DFT code, with a search for lower electronic states (5 atoms): 19 s on 8 vCPUs (AMD EPYC).", "search for the step's paths with the learned potential PET-MAD and D3(BJ) (69 atoms): 1,548 s on 16 vCPUs (AMD EPYC).", "searches for saddles and their ends with a learned potential, and not DFT, 3 runs (69 atoms): 10 to 115 s each on one shared H100.", "turning groups about their bonds, with no energies: 3 s on 4 vCPUs (AMD EPYC).", "r²SCAN+rVV10 search for saddles and their ends in our DFT code, with the learned potential PET-MAD choosing the steps (69 atoms): 5,461 s on 16 vCPUs (Intel Xeon).", "rev-vdW-DF2 single point in our DFT code, with a search for lower electronic states, 2 runs (69 atoms): 476 to 734 s each on 16 vCPUs (Intel Xeon).", "RPBE single point in our DFT code, with a search for lower electronic states, 2 runs (69 atoms): 401 to 580 s each on 16 vCPUs (Intel Xeon, Intel Xeon 6975P-C).", "rev-vdW-DF2 single points on 2 structures in our DFT code, with a search for lower electronic states (69 atoms): 625 s on 16 vCPUs (Intel Xeon).", "RPBE single points on 2 structures in our DFT code, with a search for lower electronic states (69 atoms): 545 s on 16 vCPUs (AMD EPYC).", "r²SCAN+rVV10 force constants by finite differences in our DFT code, 3 runs (69 atoms): 2,207 to 4,287 s each on 16 vCPUs (Intel Xeon, Intel Xeon 6975P-C)."]}